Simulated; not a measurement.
{"title": "Electromigration barriers: the Al adatom on ScAl(100)", "crystal": {"formula": "ScAl", "structure": "CsCl type", "space group": "Pm-3m (221)", "r²SCAN conventional cell's edges in Å, and its angles": [3.37, 3.37, 3.37, 90.0, 90.0, 90.0]}, "face": "An ideal cut, bare and relaxed, with no search for a reconstruction or segregation. It has Al outermost. Of this plane's 2 ideal cuts it's the lowest in r²SCAN, at the exact composition. Those cuts are all between whole layers. A face with only part of its top layer wasn't among them, and can be lower.", "method": "Plane-wave PAW DFT, in a periodic slab of 63 atoms, 10.1 Å thick, with its lowest layers held, about 15 Å of vacuum and a dipole correction, at the perfect crystal's lattice at 0 K, with no spin–orbit coupling or zero-point energy. The learned potential PET-MAD proposed the starting structures, and gives none of the values. Structures and vibrations are r²SCAN's, without spin, with 0.25 eV of Gaussian smearing and k-points about 0.22 Å⁻¹ apart. Energies are single points on an interpolated mesh that is twice as fine, extrapolated from 0.15 eV of smearing to none, each with a search for lower electronic and magnetic states at 0.31 Å⁻¹. PBEsol and RPBE take those structures, scaled to their own volumes of the crystal. The smooth cutoff's middle is 360 eV in r²SCAN and 360 eV in the others. The vibrations of form 2 were run separately, in 1 minute on an H100, and aren't among its listed runs.", "lab_check": "This method missed its lab check. The main method differed from 11 measured barriers of a metal's own adatom, on faces of Al, Cu, Ir, Rh and W, by 22% on average (9 too high), and gave no value for 1 more. Our limit for passing is 20%. Vacancies, formation energies and compounds' faces are unchecked.", "our_tests": "In r²SCAN, on pure metals, larger slabs moved 47 defects' easiest barriers on average by 5% of their mean size (0.29 eV at most, and 8 by over 10%), their formation energies by 10% (0.22 eV, and 22), and 39 activation energies by 4% (0.28 eV, and 7). Denser k-points moved barriers and activation energies by under 1% on average, and δD's prefactor by up to twofold. Compounds' faces weren't tested so. A search can miss a lower form or route. ", "about": "As this defect travels it carries 1 Al atom with it. A migration barrier is the highest saddle of the lowest route found on which the defect advances without end, over the lowest form that has the same atoms, which needn't lie on that route. How much it carries depends on its number too, so the activation energy adds its formation energy, with atoms taken from or given to the bulk. That is an effective energy at 300 °C, with the chemical potentials that the bulk's single defects set at the exact composition. δD is its number per area in equilibrium, with its vibrations' entropy, times its diffusion coefficient and an atom's volume, on a terrace with no steps or thermal expansion. Neither δD nor the activation energy is given where it forms for under 0.15 eV in this slab, since a face with so cheap a defect wouldn't stay as it was cut. Rates are from classical harmonic transition-state theory, with the forms in equilibrium with each other, and are poor for barriers under about 0.15 eV. All methods use r²SCAN's vibrations of all the free atoms, in which any mode under 0.9 THz counts as that, but for a saddle's unstable one. Diffusion is that of a walk on the listed hops. A hop with no prefactor of its own takes that of r²SCAN's limiting one, and a form with no vibrations of its own takes the entropy of r²SCAN's lowest. The walk's count of parallel paths can be threefold off. The temperatures stand for a working chip, an accelerated test and the hottest step in making its wiring, at zero pressure. The current's force isn't calculated here. Lengths are in Å, volumes in Å³, charges in e and moments in μB. Bader charges are rough, and are left out where the program found their basins unstable.", "search": {"about": "The potential tried the extra atom's hops, alone and in exchange with a neighbour. The defect could have at most two further misplaced atoms or empty sites, within about 5 Å, and no deeper than 1.6 Å. That width left out its displaced neighbours. It sought no saddle over 7 eV. r²SCAN screened the likely hops by single points, and refined the lowest routes by climbing-image elastic bands.", "on the potential": {"forms": 3, "elastic bands": 127}, "in r²SCAN": {"single points": 14, "relaxations": 4, "elastic bands": 3}}, "supercell": [[10.111, 0.0, 0.0], [0.0, 10.111, 0.0], [0.0, 0.0, 25.0]], "top layers of the clean face, in r²SCAN": {"Al": {"mean Bader charge": -0.71}, "Sc": {"mean Bader charge": 1.28}}, "forms, with energies over each method's lowest": [{"form": 1, "energy, eV": {"r²SCAN": 0.0, "PBEsol": 0.0, "RPBE": 0.0}, "in r²SCAN": {"parts": [{"part": "Al adatom", "height over the top": 1.41, "straight beneath": "Sc, 3.1 down", "neighbours": {"Al": "4 at 2.73", "Sc": "1 at 3.14"}, "Bader charge": -0.21}], "structure": {"elements, in order": "Al18Sc9Al19Sc18", "positions": [[0.0, 0.0, 6.5], [0.0, 0.0, 9.8703], [0.0, 3.3704, 6.5], [0.0, 3.3704, 9.8703], [0.0, 6.7407, 6.5], [0.0, 6.7407, 9.8703], [3.3704, 0.0, 6.5], [3.3704, 0.0, 9.8703], [3.3704, 3.3704, 6.5], [3.3704, 3.3704, 9.8703], [3.3704, 6.7407, 6.5], [3.3704, 6.7407, 9.8703], [6.7407, 0.0, 6.5], [6.7407, 0.0, 9.8703], [6.7407, 3.3704, 6.5], [6.7407, 3.3704, 9.8703], [6.7407, 6.7407, 6.5], [6.7407, 6.7407, 9.8703], [1.6852, 1.6852, 8.1852], [1.6852, 5.0555, 8.1852], [1.6852, 8.4259, 8.1852], [5.0555, 1.6852, 8.1852], [5.0555, 5.0555, 8.1852], [5.0555, 8.4259, 8.1852], [8.4259, 1.6852, 8.1852], [8.4259, 5.0555, 8.1852], [8.4259, 8.4259, 8.1852], [0.0391, 0.0385, 13.2686], [-1.6851, -1.6847, 17.9786], [0.0455, 3.3698, 13.3258], [-0.0655, 3.3708, 16.583], [0.0389, 6.7024, 13.2682], [-0.0091, 6.7466, 16.6375], [3.3706, 0.0447, 13.3262], [3.3702, -0.0646, 16.584], [3.3706, 3.37, 13.3862], [3.3701, 3.3709, 16.5769], [3.3705, 6.6958, 13.3257], [3.3701, 6.8042, 16.5839], [6.7015, 0.0384, 13.2689], [6.7484, -0.0073, 16.6384], [6.6949, 3.3697, 13.3261], [6.8065, 3.3706, 16.5831], [6.7016, 6.7026, 13.2686], [6.7499, 6.7473, 16.6373], [-0.0075, -0.0069, 16.6382], [1.7024, 1.7021, 11.5885], [1.7023, 5.0384, 11.5889], [1.6648, 5.0758, 15.0964], [1.7021, 8.4259, 11.5954], [1.6885, 8.4255, 14.9841], [5.0383, 1.7022, 11.5885], [5.0757, 1.6648, 15.0976], [5.0385, 5.0384, 11.5889], [5.0759, 5.0759, 15.097], [5.0387, 8.4259, 11.5954], [5.0522, 8.4257, 14.9844], [8.4258, 1.7019, 11.5958], [8.4259, 1.6878, 14.9834], [8.4257, 5.0387, 11.5959], [8.4259, 5.0521, 14.9819], [8.4258, 8.426, 11.5934], [8.4262, 8.4259, 14.8346], [1.6651, 1.6649, 15.0971]]}}}, {"form": 2, "energy, eV": {"r²SCAN": 0.11, "PBEsol": 0.16, "RPBE": 0.1}, "in r²SCAN": {"parts": [{"part": "Al adatom", "height over the top": 0.8, "straight beneath": "no atom", "neighbours": {"Al": "1 at 2.47, 2 at 2.80", "Sc": "1 at 2.72, 2 at 3.19"}}], "dumbbell": "Al and Al share Al's site, 2.47 Å apart.", "other atoms far off any site, with that distance": [["Al", 1.47]], "its vibrations' entropy over form 1's, in k": -1.2, "its share of these defects at 300 °C": 0.06}}], "hops, with energies likewise": [{"hop": 1, "from form": 2, "to form": 1, "moves": ["Al goes 1.45 Å, from off the sites to Al's site", "Al goes 1.3 Å"], "saddle, eV": {"r²SCAN": 0.23, "PBEsol": 0.25, "RPBE": 0.2}, "r²SCAN Vineyard prefactor from form 1, THz": 2.0}], "directions": {"in any direction": {"the hops in one period of r²SCAN's route, each in some orientation and sense": [1, 1], "limiting hop": {"r²SCAN": 1, "PBEsol": 1, "RPBE": 1}, "migration barrier, eV": {"r²SCAN": 0.23, "PBEsol": 0.25, "RPBE": 0.2, "spread": "0.05 eV, or 21% of their mean size"}, "activation energy, with its formation, eV": {"r²SCAN": 1.36, "PBEsol": 1.31, "RPBE": 1.17, "spread": "0.19 eV, or 15% of their mean size"}, "rates": {"r²SCAN unstable mode, i THz": 2.2, "r²SCAN Vineyard prefactor from form 1, in the fixed cell, THz": 2.0, "log10 of the passages over one such saddle each way, per second, over the number of defects in the lowest form": {"100 °C": {"r²SCAN": 9.2, "PBEsol": 8.9, "RPBE": 9.6, "spread": 0.7}, "300 °C": {"r²SCAN": 10.2, "PBEsol": 10.1, "RPBE": 10.5, "spread": 0.4}, "400 °C": {"r²SCAN": 10.6, "PBEsol": 10.4, "RPBE": 10.8, "spread": 0.4}}}, "log10 of the defect's own diffusion coefficient at 300 °C, in cm²/s": {"r²SCAN": -4.7, "PBEsol": -4.8, "RPBE": -4.4}, "log10 of δD, in cm³/s": {"100 °C": {"r²SCAN": -27.0, "PBEsol": -26.6, "RPBE": -24.3, "spread": 2.7}, "300 °C": {"r²SCAN": -20.4, "PBEsol": -20.3, "RPBE": -18.7, "spread": 1.7}, "400 °C": {"r²SCAN": -18.7, "PBEsol": -18.6, "RPBE": -17.2, "spread": 1.5}}, "limiting saddle, in r²SCAN": {"moving atoms": [{"element": "Al", "off the straight line": 0.05, "neighbours": {"Al": "1 at 2.51, 2 at 2.97", "Sc": "1 at 2.75, 2 at 3.05"}}, {"element": "Al", "off the straight line": 0.08, "neighbours": {"Al": "1 at 2.51, 2 at 2.73, 1 at 3.16", "Sc": "1 at 2.88"}}], "structure": {"elements, in order": "Al18Sc9Al19Sc18", "positions": [[0.0, 0.0, 6.5], [0.0, 0.0, 9.8703], [0.0, 3.3704, 6.5], [0.0, 3.3704, 9.8703], [0.0, 6.7407, 6.5], [0.0, 6.7407, 9.8703], [3.3704, 0.0, 6.5], [3.3704, 0.0, 9.8703], [3.3704, 3.3704, 6.5], [3.3704, 3.3704, 9.8703], [3.3704, 6.7407, 6.5], [3.3704, 6.7407, 9.8703], [6.7407, 0.0, 6.5], [6.7407, 0.0, 9.8703], [6.7407, 3.3704, 6.5], [6.7407, 3.3704, 9.8703], [6.7407, 6.7407, 6.5], [6.7407, 6.7407, 9.8703], [1.6852, 1.6852, 8.1852], [1.6852, 5.0555, 8.1852], [1.6852, 8.4259, 8.1852], [5.0555, 1.6852, 8.1852], [5.0555, 5.0555, 8.1852], [5.0555, 8.4259, 8.1852], [8.4259, 1.6852, 8.1852], [8.4259, 5.0555, 8.1852], [8.4259, 8.4259, 8.1852], [-0.0662, -0.0657, 13.2597], [-0.5047, -0.5055, 17.1181], [-0.0219, 3.3794, 13.3042], [0.1364, 3.4802, 16.6266], [0.0072, 6.7946, 13.3172], [-0.024, 6.7243, 16.5951], [3.3796, -0.0215, 13.3042], [3.48, 0.1352, 16.6264], [3.3559, 3.3556, 13.2998], [3.2978, 3.2985, 16.5442], [3.3611, 6.8142, 13.3455], [3.3499, 6.7669, 16.5695], [6.7951, 0.0075, 13.3175], [6.7245, -0.0247, 16.5951], [6.8143, 3.3609, 13.3459], [6.7667, 3.35, 16.5701], [6.7124, 6.7121, 13.3462], [6.7104, 6.7107, 16.5401], [1.2201, 1.2196, 17.7174], [1.679, 1.679, 11.5934], [1.6524, 1.6525, 14.9072], [1.6858, 5.0652, 11.6013], [1.7092, 5.1376, 14.9636], [1.6904, 8.4244, 11.5904], [1.6058, 8.5661, 15.178], [5.0654, 1.6858, 11.6013], [5.1378, 1.7091, 14.964], [5.0504, 5.0502, 11.6173], [5.0203, 5.0203, 15.0479], [5.0734, 8.4276, 11.5985], [5.0218, 8.4502, 15.0427], [8.4243, 1.6905, 11.5903], [8.5664, 1.606, 15.1789], [8.4276, 5.0732, 11.5984], [8.4503, 5.0216, 15.0431], [8.3988, 8.3989, 11.5725], [8.3687, 8.3684, 15.0018]]}}}}, "for reference, copper's adatom on (111), calculated alike": {"migration barrier, eV": {"r²SCAN": 0.05, "PBEsol": 0.05, "RPBE": 0.05}, "activation energy, with its formation, eV": {"r²SCAN": 0.94, "PBEsol": 0.99, "RPBE": 0.75}}, "run_times": ["r²SCAN relaxation of the crystal, and its stresses in each functional, in the DFT code (2 atoms): 22 s on 16 vCPUs (AMD EPYC).", "r²SCAN relaxation of the clean face in the DFT code (7 atoms): 19 s on 16 vCPUs (Intel Xeon).", "r²SCAN relaxation, 5 runs (63 to 64 atoms): 10 to 12 s each on one H100.", "r²SCAN single point, with a search for lower electronic states, in the DFT code, 4 runs (63 to 64 atoms): 16 to 23 s each on one H100.", "PBEsol single point, with a search for lower electronic states, in the DFT code, 2 runs (63 to 64 atoms): 12 to 16 s each on one H100.", "RPBE single point, with a search for lower electronic states, in the DFT code, 3 runs (63 to 64 atoms): 13 to 16 s each on one H100.", "r²SCAN vibrations in the DFT code, 2 runs (63 to 64 atoms): 15 to 37 s each on one H100.", "search for forms and paths on a learned potential (64 atoms): 334 s on 16 vCPUs (Intel Xeon).", "r²SCAN single points on proposed structures in the DFT code, 3 runs (64 atoms): 27 to 76 s each on 16 vCPUs (AMD EPYC).", "r²SCAN climbing-image elastic band in the DFT code, 3 runs (64 atoms): 18 to 27 s each on one H100.", "PBEsol single point, with a search for lower electronic states, in the DFT code, 2 runs (64 atoms): 87 to 93 s each on 16 vCPUs (Intel Xeon).", "RPBE single point, with a search for lower electronic states, in the DFT code (64 atoms): 79 s on 16 vCPUs (AMD EPYC).", "r²SCAN vibrations, for some of the atoms, in the DFT code, 2 runs (64 atoms): 53 to 63 s each on one H100."]}